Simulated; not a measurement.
{"formula": "Sc3NiAu2Zn3", "space_group": "P-62m", "property": "Bader charges", "method": {"name": "r²SCAN, with Bader's analysis of the density", "program": "our DFT code", "known_error": "In our tests on over 100 crystals, our DFT code's and VASP's mean charges of an element differed by 0.01 e in the median, and by about 0.3 e at most, in perchlorates, where our DFT code's match a calculation with all the electrons."}, "notes": ["A Bader charge is not an oxidation state: in a salt it's usually smaller, and in an alloy it also counts how the atoms share the space.", "Our own script averages the atoms' charges, and gives any maximum of the density on a bond between two like atoms of a non-metal or metalloid to those atoms.", "Electrons between the atoms, as in an electride, count as an atom's unless the density has a maximum there.", "The values leave out spin–orbit coupling."], "values": {"mean_charges_e": {"Sc": 1.63, "Ni": -0.98, "Au": -1.73, "Zn": -0.15}, "mean_basin_volumes_Å3": {"Sc": 11.2, "Ni": 17.0, "Au": 27.6, "Zn": 16.4}}, "structure": {"cell": {"a": 6.934, "c": 3.724}, "sites": [["Sc", "3f", 0.3928, 0, 0], ["Ni", "1a", 0, 0, 0], ["Au", "2d", "1/3", "2/3", 0.5], ["Zn", "3g", 0.7646, 0, 0.5]], "relaxed_in": "r²SCAN", "starting_structure": "a calculated one from the Open Quantum Materials Database"}, "ground_state": {"method": "r²SCAN", "program": "our DFT code", "energy_above_hull_meV_per_atom": 5, "magnetic_order": "none"}, "run_times": {"this_property": ["Our DFT code, r²SCAN single point with Bader charges (9 atoms, 686 k-points): 54 s on 4 vCPUs (Intel Xeon)."]}}